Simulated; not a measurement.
{"series": "Core levels after adsorption of PH3 on bare oxides", "what_changes": "the oxide", "about": "These values are gathered from the members' own records, and the series may have further members that aren't given here. A pair of members is compared in the methods that have both. The methods disagree on it if two put it in opposite orders, each by more than any stated margin, and it's otherwise too close to tell if one is within that margin. Signs are counted likewise. A percentage is null where the mean size is within the margin. Agreement between methods doesn't show that they're right.", "quantities": [{"quantity": "P 2p3/2 binding energy from the clean face's vacuum level, in eV", "methods_and_checks": ["Plane-wave PAW DFT in VASP 6.6.1, as the difference of total energies with and without a core hole, corrected on a surface for the hole's periodic images. Each functional takes the same structure, which r²SCAN+rVV10 in our DFT code relaxed, mostly from a learned potential's proposal. Each element's binding energies are tied to one measured line, so the functionals' agreement on their size shows little, and it's their changes between members that test them. The runs have a frozen core, and on our test molecules r²SCAN's 2p shifts of Al, Si, P and S were on average 6 to 7% larger than all-electron PySCF's, by up to 0.6 eV, and some metals' were off by as large a share or more. A small shift whose initial- and final-state parts nearly cancel can be off by a larger one. A member with unlike atoms of an element gives the sort that its note names. Unless the quantity names an element, that atom can be of another element from one member to the next, as the one that binds comes first. Outside metals each face has its own zero, its vacuum level, so a change of binding energy between faces includes that of their potentials, and spectra wouldn't show it as it stands. Members can differ in their site and coverage, and their own records have the known errors."], "members": [{"member": "bare α-Al₂O₃(0001)", "note": "2p3/2 of P in PH3, bonded to 3 H, and to Al of the surface; its sort is unchecked against measurements", "r²SCAN": 137.76, "HSE06": 137.82, "PBEsol": 137.65}, {"member": "bare monoclinic ZrO₂(-111)", "note": "2p3/2 of P in PH3, bonded to 3 H, and to Zr of the surface; its sort is unchecked against measurements", "r²SCAN": 136.51, "HSE06": 136.59, "PBEsol": 136.45}, {"member": "bare monoclinic HfO₂(-111)", "note": "2p3/2 of P in PH3, bonded to 3 H, and to Hf of the surface; its sort is unchecked against measurements", "r²SCAN": 136.66, "HSE06": 136.72, "PBEsol": 136.58}], "agreement": {"margin": 0.1, "all methods": {"on_each_member's_sign": {"agree": 3, "disagree": 0}, "on_each_pair's_order": {"agree": 3, "disagree": 0}}, "HSE06 against r²SCAN": {"on_each_member's_sign": {"agree": 3, "disagree": 0}, "on_each_pair's_order": {"agree": 3, "disagree": 0}, "mean_difference": 0.0667, "mean_absolute_difference_as_percent_of_the_mean_size": 0.0, "mean_absolute_difference_in_changes_between_members_as_percent_of_their_mean_size": 1.6}, "PBEsol against r²SCAN": {"on_each_member's_sign": {"agree": 3, "disagree": 0}, "on_each_pair's_order": {"agree": 3, "disagree": 0}, "mean_difference": -0.0833, "mean_absolute_difference_as_percent_of_the_mean_size": 0.1, "mean_absolute_difference_in_changes_between_members_as_percent_of_their_mean_size": 4.0}}}, {"quantity": "shift from free PH3's P bonded to 3 H, in eV", "methods_and_checks": ["Plane-wave PAW DFT in VASP 6.6.1, as the difference of total energies with and without a core hole, corrected on a surface for the hole's periodic images. Each functional takes the same structure, which r²SCAN+rVV10 in our DFT code relaxed, mostly from a learned potential's proposal. Each element's binding energies are tied to one measured line, so the functionals' agreement on their size shows little, and it's their changes between members that test them. The runs have a frozen core, and on our test molecules r²SCAN's 2p shifts of Al, Si, P and S were on average 6 to 7% larger than all-electron PySCF's, by up to 0.6 eV, and some metals' were off by as large a share or more. A small shift whose initial- and final-state parts nearly cancel can be off by a larger one. A member with unlike atoms of an element gives the sort that its note names. Unless the quantity names an element, that atom can be of another element from one member to the next, as the one that binds comes first. Outside metals each face has its own zero, its vacuum level, so a change of binding energy between faces includes that of their potentials, and spectra wouldn't show it as it stands. Members can differ in their site and coverage, and their own records have the known errors."], "members": [{"member": "bare α-Al₂O₃(0001)", "note": "2p3/2 of P in PH3, bonded to 3 H, and to Al of the surface; counted from free PH3's P bonded to 3 H; its sort is unchecked against measurements", "r²SCAN": 0.72, "HSE06": 0.78, "PBEsol": 0.61}, {"member": "bare monoclinic ZrO₂(-111)", "note": "2p3/2 of P in PH3, bonded to 3 H, and to Zr of the surface; counted from free PH3's P bonded to 3 H; its sort is unchecked against measurements", "r²SCAN": -0.53, "HSE06": -0.45, "PBEsol": -0.59}, {"member": "bare monoclinic HfO₂(-111)", "note": "2p3/2 of P in PH3, bonded to 3 H, and to Hf of the surface; counted from free PH3's P bonded to 3 H; its sort is unchecked against measurements", "r²SCAN": -0.38, "HSE06": -0.32, "PBEsol": -0.46}], "agreement": {"margin": 0.1, "all methods": {"on_each_member's_sign": {"agree": 3, "disagree": 0}, "on_each_pair's_order": {"agree": 3, "disagree": 0}}, "HSE06 against r²SCAN": {"on_each_member's_sign": {"agree": 3, "disagree": 0}, "on_each_pair's_order": {"agree": 3, "disagree": 0}, "mean_difference": 0.0667, "mean_absolute_difference_as_percent_of_the_mean_size": 12.3, "mean_absolute_difference_in_changes_between_members_as_percent_of_their_mean_size": 1.6}, "PBEsol against r²SCAN": {"on_each_member's_sign": {"agree": 3, "disagree": 0}, "on_each_pair's_order": {"agree": 3, "disagree": 0}, "mean_difference": -0.0833, "mean_absolute_difference_as_percent_of_the_mean_size": 15.3, "mean_absolute_difference_in_changes_between_members_as_percent_of_their_mean_size": 4.0}}}, {"quantity": "shift from the substrate's own line, of a surface atom that the species has changed, in eV", "methods_and_checks": ["Plane-wave PAW DFT in VASP 6.6.1, as the difference of total energies with and without a core hole, corrected on a surface for the hole's periodic images. Each functional takes the same structure, which r²SCAN+rVV10 in our DFT code relaxed, mostly from a learned potential's proposal. Each element's binding energies are tied to one measured line, so the functionals' agreement on their size shows little, and it's their changes between members that test them. The runs have a frozen core, and on our test molecules r²SCAN's 2p shifts of Al, Si, P and S were on average 6 to 7% larger than all-electron PySCF's, by up to 0.6 eV, and some metals' were off by as large a share or more. A small shift whose initial- and final-state parts nearly cancel can be off by a larger one. A member with unlike atoms of an element gives the sort that its note names. Unless the quantity names an element, that atom can be of another element from one member to the next, as the one that binds comes first. Outside metals each face has its own zero, its vacuum level, so a change of binding energy between faces includes that of their potentials, and spectra wouldn't show it as it stands. Members can differ in their site and coverage, and their own records have the known errors."], "members": [{"member": "bare α-Al₂O₃(0001)", "note": "2p3/2 of surface Al bonded to 3 O, and to P of the species; its sort is unchecked against measurements", "r²SCAN": -0.24, "HSE06": -0.18, "PBEsol": -0.11}, {"member": "bare monoclinic ZrO₂(-111)", "note": "3d5/2 of surface Zr bonded to 6 O, and to P of the species; its sort is unchecked against measurements", "r²SCAN": 0.12, "HSE06": 0.13, "PBEsol": 0.1}, {"member": "bare monoclinic HfO₂(-111)", "note": "4f7/2 of surface Hf bonded to 6 O, and to P of the species; its sort is unchecked against measurements", "r²SCAN": 0.2, "HSE06": 0.22, "PBEsol": 0.19}], "agreement": {"margin": 0.1, "all methods": {"on_each_member's_sign": {"agree": 2, "disagree": 0, "too_close_to_tell": 1}, "on_each_pair's_order": {"agree": 2, "disagree": 0, "too_close_to_tell": 1}}, "HSE06 against r²SCAN": {"on_each_member's_sign": {"agree": 3, "disagree": 0}, "on_each_pair's_order": {"agree": 2, "disagree": 0, "too_close_to_tell": 1}, "mean_difference": 0.03, "mean_absolute_difference_as_percent_of_the_mean_size": 16.1, "mean_absolute_difference_in_changes_between_members_as_percent_of_their_mean_size": 11.4}, "PBEsol against r²SCAN": {"on_each_member's_sign": {"agree": 2, "disagree": 0, "too_close_to_tell": 1}, "on_each_pair's_order": {"agree": 2, "disagree": 0, "too_close_to_tell": 1}, "mean_difference": 0.0333, "mean_absolute_difference_as_percent_of_the_mean_size": 28.6, "mean_absolute_difference_in_changes_between_members_as_percent_of_their_mean_size": 34.1}}}]}